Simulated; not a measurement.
{"subject": "Segregation of Sn in place of Ni to the Σ3 (111)[1-10] symmetric tilt boundary of NiAl (CsCl type)", "series": ["Guests in place of Ni at the Σ3 (111)[1-10] symmetric tilt boundary of NiAl (CsCl type), in which the guest changes", "Sn in place of Ni at the grain boundaries of NiAl (CsCl type), in which the boundary changes"], "method": "Plane-wave PAW r²SCAN, at a cutoff of 480 eV, with no spin–orbit coupling, zero-point energy or entropy. The periodic cell has 128 sites and one guest for every 0.57 nm² of the boundary, 8.1 Å from its images. Its size is fixed, and its second boundary, whose atoms are held, is 13.6 Å away. The learned potential PET-MAD proposed forms at the boundary from 24 starts. r²SCAN relaxed 2 of those forms, mostly the likeliest to be lowest. The perfect crystal, in a cell of 128 sites, was searched likewise. Throughout, the perfect crystal included, the guest replaces one Ni atom. It may prefer another sort of site, which isn't compared here. A guest beside a vacancy wasn't tried, and a large one may lie lower there. Relaxations ran to 0.015 eV/Å, looser than the program's default, on 6 k-points with a Gaussian smearing of 0.25 eV. Each energy is a single point on 35 k-points, at a smearing of 0.15 eV, with a search for lower electronic states, extrapolated to no smearing. In those the program solves a few k-points and interpolates to the rest, which isn't its default, and the search's trials take a coarser mesh. The other cells' meshes are about as dense. The other methods are such single points on r²SCAN's lowest structures, scaled to their own volume of NiAl: PBEsol (360 eV, lengths × 0.9993) and RPBE (360 eV, lengths × 1.0186). Neighbours are an element's atoms up to 1.25 times as far as its nearest. A segregation energy is a form's energy less that of the guest's lowest form in the perfect crystal, so a negative one means that the boundary binds it. Whether the guest would dissolve or precipitate isn't tested.", "known_errors": "In our tests on 6 cases in conducting compounds, twice the area moved the lowest segregation energy by 0.03 eV on average (3% of the mean size, and at most 0.05 eV), and the change in the work of separation by 0.02 eV on average (2% of the mean size, and at most 0.03 eV). Harder searches on other potentials found a form over 0.05 eV lower, in the bulk or at the boundary, in 1 of 20 random cases, and on the faces in 1 of 20. The wider cells were of NiAl, RuAl and TiN, the searches were in those, ZrN and TaN, and neither had a silicide or an antisite.", "lab_check": "Too few measurements could be compared to pass or fail our segregation energies in conducting compounds. Against the only one, a loosely measured free energy in NiAl, r²SCAN bound the guest too strongly, by 438% of the measured size.", "clean_boundary": {"method": "r²SCAN", "crystal": "CsCl type", "sigma": 3, "disorientation_deg": 60.0, "energy_J_m2": 0.834, "excess_volume_A": 0.34, "work_of_separation_J_m2": 3.69, "roomiest_hole_radius_A": 1.94, "roomiest_hole_radius_in_the_bulk_A": 1.6, "repeat_in_coincidence_cells": 1, "found_by": "A search of 665 trials on interatomic potentials, ranked by the learned PET-MAD, varied the grains' slide, the boundary's number of atoms and its repeat, at the crystal's composition. r²SCAN relaxed the lowest candidates, and this is the lowest of those that ended soundly, or the simplest that ties with it."}, "in_the_perfect_crystal": [{"form": "in place of Ni", "r²SCAN": {"site_without_the_guest": {"neighbours": "8 Al at a mean 2.48 Å and 6 Ni at a mean 2.86 Å", "Voronoi_volume_A3": 11.7}, "guest_to_neighbours_A": {"Al": [2.68, 2.68, 2.68, 2.68, 2.68, 2.68, 2.68, 2.68], "Ni": [2.83, 2.83, 2.84, 2.84, 2.84, 2.84]}, "guest_Voronoi_volume_A3": 13.7, "largest_move_of_the_host_A": 0.2, "guest_Bader_charge_e": -1.24}}], "at_the_boundary": [{"form": "in place of Ni, 1.2 Å from the plane", "such_places_per_nm2": 14.08, "r²SCAN": {"site_without_the_guest": {"neighbours": "7 Al at a mean 2.49 Å and 4 Ni at a mean 2.63 Å", "Voronoi_volume_A3": 11.8}, "guest_to_neighbours_A": {"Ni": [2.35, 2.73, 2.73, 2.73], "Al": [2.68, 2.68, 2.68, 2.69, 2.85, 2.85, 2.85]}, "guest_Voronoi_volume_A3": 14.8, "largest_move_of_the_host_A": 0.32, "guest_Bader_charge_e": -1.07, "segregation_energy_eV": -1.37}}, {"form": "in place of Ni, 2.6 Å from the plane", "such_places_per_nm2": 14.08, "r²SCAN": {"site_without_the_guest": {"neighbours": "8 Al at a mean 2.51 Å and 6 Ni at a mean 2.81 Å", "Voronoi_volume_A3": 11.9}, "guest_to_neighbours_A": {"Al": [2.66, 2.66, 2.66, 2.71, 2.72, 2.72, 2.72, 2.77], "Ni": [2.69, 2.69, 2.69, 2.89, 2.89, 2.89]}, "guest_Voronoi_volume_A3": 13.7, "largest_move_of_the_host_A": 0.24, "guest_Bader_charge_e": -1.01, "segregation_energy_eV": -0.48}}], "lowest_form": {"segregation_energy_eV": {"r²SCAN": -1.37, "PBEsol": -1.28, "RPBE": -1.23}, "agreement": "The methods agree on the sign. In r²SCAN, PBEsol and RPBE the boundary binds the guest. They span 0.14 eV, or 10% of the largest."}, "cohesion": {"method": "The cell is parted at the weakest cut that was found for the clean boundary (others may be as weak) by 13 Å of vacuum, with a dipole correction, and relaxed. The change in the work of separation is the guest's energy on the faces less that in its lowest form at the boundary (Rice and Wang's measure), so a positive one strengthens it and a negative one embrittles it. This is ideal brittle parting, with no plasticity, and it matters only as far as the guest gathers there. r²SCAN relaxed 4 of the potential's forms on the faces.", "lab_check": "Too few measurements could be compared to pass or fail our changes to cohesion in conducting compounds. r²SCAN had the right sign for 0 of 2 guests that mechanical tests find to strengthen NiAl's boundaries, or for 2 of 2 with the guest left where the cut finds it. No other compound was checked.", "doubts": ["Some of these results are doubtful; see the notes after them."], "with_the_guest_in_its_lowest_form_on_or_just_under_either_face": {"form": "1.3 Å beyond the outermost plane of a face that ends in Ni, with one Ni site left empty 2.8 Å away", "r²SCAN": {"site_without_the_guest": {"neighbours": "4 Al at a mean 2.36 Å and 3 Ni at a mean 2.69 Å"}, "guest_off_that_site_A": 2.84, "guest_to_neighbours_A": {"Ni": [2.59, 2.59, 2.75], "Al": [2.86, 3.04, 3.05]}, "largest_move_of_the_host_A": 0.12, "guest_Bader_charge_e": 0.07, "change_in_work_function_eV": 0.23, "segregation_energy_eV": -4.79}, "change_in_work_of_separation_eV_per_guest": {"r²SCAN": -3.42, "PBEsol": -3.25, "RPBE": -2.98}, "at_this_coverage": {"r²SCAN": {"J_m2": -0.96, "percent_of_the_clean_work": -26.1}}, "agreement": "The methods agree on the sign. In r²SCAN, PBEsol and RPBE it lowers the work of separation of the boundary. They span 0.44 eV, or 13% of the largest."}, "with_the_guest_left_where_that_cut_finds_it": {"form": "1.6 Å beyond the outermost plane of a face that ends in Al, with one Ni site left empty on the other face", "r²SCAN": {"site_without_the_guest": {"neighbours": "4 Al at a mean 2.36 Å and 3 Ni at a mean 2.69 Å"}, "guest_to_neighbours_A": {"Ni": [2.61], "Al": [2.84, 2.85, 2.85]}, "largest_move_of_the_host_A": 0.13, "guest_Bader_charge_e": -0.27, "change_in_work_function_eV": 0.42, "segregation_energy_eV": -4.45}, "change_in_work_of_separation_eV_per_guest": {"r²SCAN": -3.08, "PBEsol": -2.86, "RPBE": -2.76}, "at_this_coverage": {"r²SCAN": {"J_m2": -0.87, "percent_of_the_clean_work": -23.5}}, "agreement": "The methods agree on the sign. In r²SCAN, PBEsol and RPBE it lowers the work of this parting, which isn't the easiest. They span 0.32 eV, or 10% of the largest."}, "notes_on_the_results": {"doubts": ["So its faces are metastable, and the value of a guest that disturbs them is unsure by up to about 0.7 eV."]}}, "structure": {"about": "The lowest form at the boundary, relaxed in r²SCAN, in Å, from the guest outwards. The boundary is normal to z.", "cell": [[8.1, 0.0, 0.0], [4.05, 7.015, 0.0], [0.0, 0.0, 27.127]], "atoms": "Sn 0.00 0.00 0.00; Ni 0.00 0.00 2.35; Al 2.18 1.26 -0.91; Al -2.18 1.26 -0.92; Al 0.00 -2.52 -0.92; Al 0.00 0.00 -2.69; Ni -1.97 -1.13 -1.51; Ni 1.97 -1.13 -1.51; Ni 0.00 2.27 -1.51; Al -2.28 -1.32 1.09; Al 0.00 2.63 1.09; Al 2.28 -1.31 1.09; Al 0.00 -2.34 2.81; Al -2.03 1.17 2.81; Al 2.03 1.17 2.81; Ni -4.05 -0.02 -0.18; Ni -2.04 -3.50 -0.18; Ni 2.03 1.17 -3.36; Ni 0.00 -2.34 -3.36; Ni -2.03 1.17 -3.36; Ni -2.01 -1.16 3.64; Ni 2.01 -1.16 3.64; Ni 0.00 2.32 3.64; Ni 4.05 0.01 2.23; Ni 2.03 3.51 2.23; Al 0.00 0.00 4.64; Al 2.02 -1.17 -4.15; Al 0.00 2.33 -4.15; Al -2.02 -1.17 -4.15; Al -4.05 -2.34 -0.95; Al 4.05 2.34 1.02; Al -4.05 -0.05 -2.57; Al -2.06 -3.49 -2.57; Ni 4.05 2.34 -1.75; Ni 0.00 0.00 -5.07; Al -4.05 -2.34 2.97; Ni -4.05 -2.34 -3.47; Ni 2.03 1.17 5.34; Ni -2.03 1.17 5.34; Ni 0.00 -2.35 5.34; Ni 4.05 2.34 3.62; Al 4.05 0.00 4.58; Al 2.02 3.51 4.58; Al 2.03 -3.51 4.58; Al 4.05 2.34 -4.19; Al 2.03 1.17 -5.83; Al 0.00 -2.34 -5.83; Al -2.03 1.17 -5.83; Ni -4.05 -0.02 -5.02; Ni -2.04 -3.50 -5.02; Al 2.02 -1.17 6.16; Al 0.00 2.33 6.16; Al -2.02 -1.17 6.16; Ni -6.06 -3.50 -0.18; Ni 2.02 -1.17 -6.62; Ni 0.00 2.33 -6.62; Ni -2.02 -1.17 -6.62; Ni 0.00 0.00 7.04; Ni -4.05 -2.34 5.40; Ni 6.07 3.51 2.23; Al -6.04 -3.49 -2.57; Al 0.00 0.00 -7.50; Al -4.05 -2.34 -5.87; Al 4.05 2.34 6.15; Ni 4.05 2.34 -6.61; Ni 4.05 0.00 7.02; Ni 2.02 3.50 7.02; Al 2.02 1.17 7.82; Al -2.03 1.17 7.82; Al 0.00 -2.34 7.82; Al 2.02 3.50 -7.48; Al 4.05 0.00 -7.48; Ni -6.06 -3.50 -5.02; Ni 2.02 1.17 -8.31; Ni -2.03 1.17 -8.31; Ni -0.01 -2.34 -8.31; Ni 0.00 2.33 8.62; Ni 2.02 -1.17 8.62; Ni -2.03 -1.17 8.62; Al -4.05 -2.34 7.84; Al -0.01 2.33 -9.06; Al 2.02 -1.17 -9.06; Al -2.03 -1.17 -9.06; Al 0.00 0.00 9.49; Ni -4.06 -2.34 -8.31; Ni 4.05 2.34 8.61; Ni 6.07 3.50 7.02; Ni -0.01 -0.01 -10.00; Al 4.04 2.33 -9.06; Al 6.07 3.50 -7.48; Al 2.02 3.50 9.48; Al 4.05 0.00 9.48; Ni 2.02 1.17 10.29; Ni -2.03 1.17 10.29; Ni -0.01 -2.34 10.29; Ni 2.01 3.50 -10.00; Ni 4.04 -0.01 -10.00; Al 2.01 1.16 -10.81; Al -2.04 1.16 -10.81; Al -0.01 -2.34 -10.81; Al -0.01 2.33 11.05; Al 2.02 -1.17 11.05; Al -2.03 -1.17 11.05; Ni -4.06 -2.34 10.30; Ni -0.01 2.33 -11.39; Ni 2.01 -1.18 -11.39; Ni -2.04 -1.18 -11.39; Al -4.06 -2.34 -10.81; Al 6.07 3.50 9.48; Ni -0.01 -0.01 11.99; Al 4.04 2.33 11.05; Ni 6.07 3.50 -10.00; Ni 4.04 2.33 -11.39; Al -0.01 -0.01 -12.57; Ni 2.02 3.50 11.99; Ni 4.04 -0.01 11.99; Al 2.01 1.16 12.80; Al -2.04 1.16 12.80; Al -0.01 -2.34 12.80; Al 2.01 3.50 -12.57; Al 4.04 -0.01 -12.57; Ni -0.01 2.33 13.38; Ni 2.01 -1.18 13.38; Ni -2.04 -1.18 13.38; Al -4.06 -2.34 12.80; Ni 6.06 3.50 11.99; Ni 4.04 2.33 13.38; Al 6.06 3.50 -12.57"}, "run_times": ["relaxations with the learned potential PET-MAD, which propose the guest's sites, 3 runs (128 atoms): 53 to 136 s each on 16 vCPUs (AMD EPYC, Intel Xeon).", "r²SCAN relaxation, 11 runs (128 atoms): 81 to 362 s each on 8 vCPUs (AMD EPYC, AMD EPYC 9755, Intel Xeon).", "r²SCAN single point, with a search for lower electronic states, in the DFT code, 2 runs (128 atoms): 30 to 41 s each on one H200.", "PBEsol stresses of the perfect crystal, for its lattice, in the DFT code (2 atoms): 5 s on 16 vCPUs (AMD EPYC).", "PBEsol single point, with a search for lower electronic states, in the DFT code (128 atoms): 28 s on one H200.", "PBEsol single point, with a search for lower electronic states, in the DFT code, 5 runs (128 atoms): 56 to 484 s each on 16 vCPUs (AMD EPYC, Intel Xeon).", "RPBE stresses of the perfect crystal, for its lattice, in the DFT code (2 atoms): 7 s on 16 vCPUs (AMD EPYC).", "RPBE single point, with a search for lower electronic states, in the DFT code (128 atoms): 22 s on one H200.", "RPBE single point, with a search for lower electronic states, in the DFT code, 5 runs (128 atoms): 88 to 307 s each on 16 vCPUs (AMD EPYC).", "r²SCAN single point, with a search for lower electronic states, in the DFT code, 5 runs (128 atoms): 340 to 2,330 s each on 16 vCPUs (AMD EPYC, Intel Xeon, Intel Xeon 6975P-C).", "r²SCAN relaxation, 2 runs (128 atoms): 10 to 12 s each on one H100.", "r²SCAN single point, with a search for lower electronic states, in the DFT code (128 atoms): 52 s on one H100.", "PBEsol single point, with a search for lower electronic states, in the DFT code (128 atoms): 23 s on one H100.", "RPBE single point, with a search for lower electronic states, in the DFT code (128 atoms): 24 s on one H100."]}